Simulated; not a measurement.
{"formula": "Sc6PtAl3", "space_group": "P2_1/m", "property": "Bader charges", "method": {"name": "r²SCAN, with Bader's analysis of the density", "program": "our DFT code", "known_error": "In our tests on over 100 crystals, our DFT code's and VASP's mean charges of an element differed by 0.01 e in the median, and by about 0.3 e at most, in perchlorates, where our DFT code's match a calculation with all the electrons."}, "notes": ["Sites are numbered by element in the order of the structure's list, and are given only where an element's atoms differ by 0.05 e or more.", "A Bader charge is not an oxidation state: in a salt it's usually smaller, and in an alloy it also counts how the atoms share the space.", "Our own script averages the atoms' charges, and gives any maximum of the density on a bond between two like atoms of a non-metal or metalloid to those atoms.", "Electrons between the atoms, as in an electride, count as an atom's unless the density has a maximum there.", "The values leave out spin–orbit coupling."], "caution": "The crystal's structure or ground state is in some doubt; see the notes after the results.", "structure": {"cell": {"a": 8.341, "b": 4.82, "c": 10.551, "beta": 109.37}, "sites": [["Sc", "2e", 0.0408, 0.25, 0.4195], ["Sc", "2e", 0.2609, 0.25, 0.0021], ["Sc", "2e", 0.3617, 0.25, 0.3381], ["Sc", "2e", 0.4019, 0.25, 0.6353], ["Sc", "2e", 0.6565, 0.25, 0.1929], ["Sc", "2e", 0.8309, 0.25, 0.834], ["Pt", "2e", 0.5513, 0.25, 0.9103], ["Al", "2e", 0.0996, 0.25, 0.7148], ["Al", "2e", 0.7292, 0.25, 0.5273], ["Al", "2e", 0.976, 0.25, 0.127]], "relaxed_in": "r²SCAN", "starting_structure": "a calculated one from the Alexandria database"}, "values": {"mean_charges_e": {"Sc": 1.28, "Pt": -2.59, "Al": -1.69}, "charges_of_unlike_sites_e": {"Sc1": 1.23, "Sc2": 1.47, "Sc3": 1.05, "Sc4": 1.21, "Sc5": 1.42, "Sc6": 1.28, "Al1": -1.48, "Al2": -2.13, "Al3": -1.46}, "mean_basin_volumes_Å3": {"Sc": 13.2, "Pt": 32.8, "Al": 29.4}}, "ground_state": {"method": "r²SCAN", "program": "our DFT code", "energy_above_hull_meV_per_atom": 65, "magnetic_order": "ferromagnetic", "kind_of_order_is_decided_in_this_method": false}, "notes_on_the_results": {"notes": ["The remaining notes are on the crystal's structure and ground state.", "The magnetic order is undecided, since the lowest states are too close to rank with confidence. DFT often gives a metal weak moments that the real one lacks, so this one's may not be real."]}, "run_times": {"this_property": ["Our DFT code, r²SCAN single point with Bader charges (20 atoms, 240 k-points, spin-polarised): 2.5 min on 16 vCPUs (Intel Xeon)."]}}